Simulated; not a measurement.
{"formula": "Na2Hg3S4", "space_group": "Pbca", "property": "phonon spectrum", "method": {"name": "harmonic phonons by finite displacements in r²SCAN", "program": "Our DFT code for the forces and phonopy 4.13 for the interpolation, with our own scripts for the force constants and sums", "known_error": "In our tests of r²SCAN, 11 of 136 crystals with a measured structure had an imaginary mode, and in 7 crystals whose lowest mode was at 20i to 73i cm⁻¹, VASP's lay within 9 cm⁻¹ of it."}, "notes": ["The force constants are from frozen waves at 8 distinct wavevectors, on a superlattice that is at least 14 Å across.", "The LO–TO splitting is from Born charges and ε∞ found by perturbation theory in our DFT code with r²SCAN.", "The optical frequencies at Γ are without the shift of the longitudinal modes.", "The zone's boundary is listed only where a wave doubles the cell.", "The dispersion's lines are in the reciprocal axes of the conventional cell, and run from Γ up to the wave that doubles the primitive cell. A point with * is interpolated, which is least sure for the lowest branches, and can make a real mode imaginary. At ζ = 0 the longitudinal modes have their shift for that direction. Only the lowest and the highest modes are listed, and … stands for the rest.", "A negative frequency is an imaginary one.", "Wavevectors q are in the reciprocal axes of the conventional cell.", "The values leave out spin–orbit coupling.", "The remaining notes are on the crystal's structure and ground state.", "The gap in r²SCAN is typically 20 to 30% too narrow, by our tests."], "caution": "Some of these results are doubtful; see the notes after them.", "values": {"has_imaginary_modes": null, "highest_frequency_cm-1": 362, "optical_frequencies_at_gamma_cm-1": [-6, 16, 21, 24, 25, 30, 31, 31, 32, 32, 33, 34, 35, 35, 35, 40, 40, 40, 40, 44, 45, 47, 48, 48, 58, 60, 62, 63, 65, 70, 71, 72, 75, 82, 86, 92, 97, 99, 101, 101, 104, 110, 111, 113, 113, 116, 118, 122, 125, 125, 125, 128, 131, 137, 139, 144, 150, 153, 159, 160, 163, 166, 166, 167, 167, 168, 174, 175, 177, 179, 180, 181, 184, 187, 192, 202, 212, 225, 229, 233, 238, 247, 248, 250, 251, 254, 257, 261, 265, 265, 277, 283, 286, 290, 292, 294, 294, 308, 309, 330, 331, 350, 350, 351, 351], "highest_longitudinal_frequency_at_gamma_cm-1": 362, "frequencies_at_zone_boundary_cm-1": {"q = (0, 1/2, 0)": [13, 13, 15, 15, 17, 17, 26, 26, 30, 30, 30, 30, 31, 31, 35, 35, 37, 37, 37, 37, 40, 40, 43, 43, 48, 48, 52, 52, 60, 60, 64, 64, 70, 70, 74, 74, 88, 88, 96, 96, 97, 97, 105, 105, 107, 107, 115, 115, 116, 116, 124, 124, 126, 126, 131, 131, 139, 139, 144, 144, 156, 156, 166, 166, 167, 167, 170, 170, 174, 174, 178, 178, 179, 179, 183, 183, 190, 190, 217, 217, 227, 227, 235, 235, 248, 248, 251, 251, 255, 255, 265, 265, 276, 276, 287, 287, 291, 291, 294, 294, 308, 308, 330, 330, 350, 350, 352, 352], "q = (0, 0, 1/2)": [16, 16, 20, 20, 25, 25, 27, 27, 29, 29, 30, 30, 34, 34, 35, 35, 37, 37, 38, 38, 44, 44, 46, 46, 46, 46, 50, 50, 63, 63, 64, 64, 70, 70, 72, 72, 93, 93, 93, 93, 99, 99, 100, 100, 114, 114, 115, 115, 118, 118, 132, 132, 132, 132, 140, 140, 140, 140, 147, 147, 152, 152, 152, 152, 163, 163, 164, 164, 172, 172, 175, 175, 177, 177, 191, 191, 196, 196, 197, 197, 232, 232, 233, 233, 247, 247, 251, 251, 263, 263, 265, 265, 274, 274, 275, 275, 294, 294, 296, 296, 319, 319, 319, 319, 354, 354, 356, 356], "q = (0, 1/2, 1/2)": [20, 20, 20, 20, 26, 26, 26, 26, 29, 29, 29, 29, 35, 35, 35, 35, 38, 38, 38, 38, 45, 45, 45, 45, 48, 48, 48, 48, 63, 63, 63, 63, 71, 71, 71, 71, 94, 94, 94, 94, 100, 100, 100, 100, 114, 114, 114, 114, 126, 126, 126, 126, 137, 137, 137, 137, 141, 141, 141, 141, 156, 156, 156, 156, 161, 161, 161, 161, 174, 174, 174, 174, 184, 184, 184, 184, 197, 197, 197, 197, 233, 233, 233, 233, 249, 249, 249, 249, 264, 264, 264, 264, 275, 275, 275, 275, 295, 295, 295, 295, 319, 319, 319, 319, 355, 355, 355, 355], "q = (1/2, 0, 0)": [20, 20, 24, 24, 24, 24, 26, 26, 32, 32, 36, 36, 36, 36, 38, 38, 39, 39, 44, 44, 47, 47, 47, 47, 53, 53, 54, 54, 54, 54, 58, 58, 71, 71, 73, 73, 84, 84, 85, 85, 101, 101, 103, 103, 107, 107, 110, 110, 116, 116, 119, 119, 128, 128, 132, 132, 135, 135, 152, 152, 157, 157, 159, 159, 161, 161, 168, 168, 171, 171, 176, 176, 180, 180, 183, 183, 213, 213, 214, 214, 220, 220, 222, 222, 247, 247, 251, 251, 254, 254, 257, 257, 287, 287, 287, 287, 289, 289, 291, 291, 317, 317, 319, 319, 356, 356, 358, 358], "q = (1/2, 0, 1/2)": [20, 20, 20, 20, 29, 29, 29, 29, 33, 33, 33, 33, 38, 38, 38, 38, 40, 40, 40, 40, 47, 47, 47, 47, 54, 54, 54, 54, 56, 56, 56, 56, 69, 69, 69, 69, 90, 90, 90, 90, 103, 103, 103, 103, 111, 111, 111, 111, 120, 120, 120, 120, 135, 135, 135, 135, 143, 143, 143, 143, 152, 152, 152, 152, 162, 162, 162, 162, 175, 175, 175, 175, 183, 183, 183, 183, 216, 216, 216, 216, 219, 219, 219, 219, 250, 250, 250, 250, 257, 257, 257, 257, 286, 286, 286, 286, 289, 289, 289, 289, 322, 322, 322, 322, 353, 353, 353, 353], "q = (1/2, 1/2, 0)": [20, 20, 20, 20, 27, 27, 27, 27, 32, 32, 32, 32, 38, 38, 38, 38, 42, 42, 42, 42, 47, 47, 47, 47, 52, 52, 52, 52, 58, 58, 58, 58, 72, 72, 72, 72, 86, 86, 86, 86, 101, 101, 101, 101, 107, 107, 107, 107, 120, 120, 120, 120, 130, 130, 130, 130, 141, 141, 141, 141, 159, 159, 159, 159, 167, 167, 167, 167, 173, 173, 173, 173, 181, 181, 181, 181, 215, 215, 215, 215, 219, 219, 219, 219, 249, 249, 249, 249, 256, 256, 256, 256, 287, 287, 287, 287, 290, 290, 290, 290, 318, 318, 318, 318, 357, 357, 357, 357], "q = (1/2, 1/2, 1/2)": [21, 21, 21, 21, 28, 28, 28, 28, 32, 32, 32, 32, 39, 39, 39, 39, 40, 40, 40, 40, 47, 47, 47, 47, 54, 54, 54, 54, 56, 56, 56, 56, 69, 69, 69, 69, 90, 90, 90, 90, 102, 102, 102, 102, 114, 114, 114, 114, 119, 119, 119, 119, 134, 134, 134, 134, 139, 139, 139, 139, 155, 155, 155, 155, 163, 163, 163, 163, 174, 174, 174, 174, 182, 182, 182, 182, 217, 217, 217, 217, 218, 218, 218, 218, 250, 250, 250, 250, 256, 256, 256, 256, 288, 288, 288, 288, 288, 288, 288, 288, 322, 322, 322, 322, 353, 353, 353, 353]}, "dispersion_cm-1": {"(ζ, 0, 0)": {"ζ = 0": [-6, 0, 0, 0, 16, 21, 24, 25, 31, 31, 31, 32, 32, 34, 34, 35, 35, "…", 331, 350, 350, 351, 362], "ζ = 1/4*": [10, 11, 15, 16, 28, 28, 29, 30, 30, 32, 33, 33, 33, 34, 37, "…", 327, 352, 353, 355, 361], "ζ = 1/2": [20, 20, 24, 24, 24, 24, 26, 26, 32, 32, 36, 36, 36, 36, 38, 38, 39, 39, 44, 44, 47, 47, 47, 47, 53, 53, 54, 54, 54, 54, "…", 291, 291, 317, 317, 319, 319, 355, 355, 358, 358]}, "(0, ζ, 0)": {"ζ = 0": [-6, 0, 0, 0, 16, 21, 25, 26, 31, 31, 31, 32, 33, 33, 34, 35, 35, "…", 331, 350, 350, 351, 352], "ζ = 1/4*": [8, 8, 8, 15, 17, 20, 21, 28, 29, 30, 31, 32, 32, 33, 33, 35, "…", 331, 350, 350, 351, 352], "ζ = 1/2": [13, 13, 15, 15, 17, 17, 26, 26, 30, 30, 31, 31, 31, 31, 35, 35, 37, 37, 37, 37, 40, 40, 43, 43, 49, 49, 52, 52, 60, 60, "…", 294, 294, 308, 308, 330, 330, 350, 350, 352, 352]}, "(0, 0, ζ)": {"ζ = 0": [-6, 0, 0, 0, 16, 21, 24, 25, 31, 31, 31, 32, 32, 33, 34, 35, 35, "…", 331, 350, 351, 351, 358], "ζ = 1/4*": [11, 12, 13, 17, 22, 23, 27, 27, 28, 30, 31, 31, 32, 32, 34, "…", 327, 352, 352, 354, 358], "ζ = 1/2": [16, 16, 20, 20, 25, 25, 27, 27, 29, 29, 30, 30, 34, 34, 35, 35, 37, 37, 38, 38, 44, 44, 46, 46, 46, 46, 50, 50, 63, 63, "…", 296, 296, 319, 319, 319, 319, 354, 354, 356, 356]}}, "density_of_states": {"bin_width_cm-1": 20, "percent_of_modes": [3, 15, 10, 7, 5, 8, 7, 6, 8, 4, 3, 3, 6, 2, 6, 2, 2, 4, 0], "percent_imaginary": "<0.1"}, "mean_frequency_cm-1": null, "zero_point_energy_meV_per_atom": null, "vibrational_entropy_J_per_K_mol_atoms": null, "isochoric_heat_capacity_J_per_K_mol_atoms": null}, "structure": {"cell": {"a": 7.444, "b": 14.014, "c": 8.293}, "sites": [["Na", "8c", 0.0664, 0.108, 0.3813], ["Hg", "4a", 0, 0, 0], ["Hg", "8c", 0.2325, 0.6917, 0.7273], ["S", "8c", 0.0104, 0.7317, 0.3984], ["S", "8c", 0.2372, 0.0154, 0.6554]], "relaxed_in": "r²SCAN", "starting_structure": "a calculated one from the Materials Project"}, "ground_state": {"method": "r²SCAN", "program": "our DFT code", "energy_above_hull_meV_per_atom": 0, "magnetic_order": "none"}, "notes_on_the_results": {"notes": ["It isn't settled whether any mode is imaginary. The lowest calculated mode is 6i cm⁻¹ at Γ. That mode's stiffness is within the calculation's noise of zero. It has 87% of its kinetic energy on Hg. Hg moves furthest.", "The sums over the modes don't count as values, since they need every mode to be real, which is in doubt. With every imaginary mode taken as a real one of the same size, the sums over the zone give a mean frequency of 146 cm⁻¹, a zero-point energy of 27.2 meV per atom, and at 298 K an entropy of 41.7 and a heat capacity of 23.6 J/(K·mol of atoms). The lowest gap in the spectrum runs from 238 to 244 cm⁻¹."]}, "run_times": {"this_property": ["Our DFT code, r²SCAN single point, 130 runs: from 36 s (36 atoms, 32 k-points) to 5.4 min (72 atoms, 16 k-points) on 16 vCPUs (Intel Xeon), summing to 4.4 h.", "Our DFT code, r²SCAN DFPT permittivity and Born charges with their ground state (36 atoms, 18 k-points, further k-points of its own for the field's response): 4.3 min on 16 vCPUs (Intel Xeon).", "phonopy, phonon spectrum and thermal properties from given force constants (36 atoms): 8 s on 4 vCPUs (AMD EPYC).", "phonopy, phonon density of states from given force constants (36 atoms): 3 s on 4 vCPUs (AMD EPYC).", "phonopy, phonon dispersion from given force constants (36 atoms): 2 s on 4 vCPUs (AMD EPYC).", "Together these used 71 vCPU-hours."]}}